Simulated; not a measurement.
{"formula": "MnPtPaO6", "space_group": "C2/c", "property": "orbital make-up of the electronic states", "method": {"name": "r²SCAN, with Löwdin's projections of the states", "program": "our DFT code", "known_error": "In our tests on 61 crystals, our DFT code and VASP agreed within 0.05 eV on a centre and 1 point on a share nine times in ten, but another choice of orbitals often changes a share by 10 to 60% of itself, and typically moves a centre by 0.1 eV, or by 0.3 for an early metal's d and 0.7 for a metal's p."}, "notes": ["Our DFT code projects the states on free atoms' orbitals, made orthogonal by Löwdin's method, and our own script averages over energy, so counts and shares are approximate.", "A shell's centre is the mean energy of the middle 80% of its filled states, over all its element's atoms, and its marks are the means around their 10% and 90% points. Its count includes its share of the bonds, so a formally empty shell has one too.", "What a shell has below the lowest energy that is counted, as in the 2s bands of N, O and F, is left out, so its count can be short.", "Energies are from the valence-band top, and states are counted down to −12 eV. A shell may have gaps between its marks, so its centre is a mean and needn't be a level. Weight in a distant band can pull a mark far out, and the centre too.", "In reality the 5f states of Pa are much changed by spin–orbit coupling and by correlation, which are left out, so their figures are only a rough guide.", "The shares of the highest filled and the lowest empty state are means over any states that are degenerate with them. Those within 0.3 eV can differ, since a flatter band nearby can outweigh that state.", "The rest of the states lies in shells that aren't named, such as most elements' outer s, or in no orbital, as between the atoms. Most metals' empty p shells aren't projected on, so their neighbours' counts and shares take in part of that weight.", "The d shell of Pa is wide enough to take in part of the neighbours' states, so its weight in the filled states can be too high.", "These states are calculated without spin–orbit coupling, which would split Pt 5d.", "The remaining notes are on the crystal's structure and ground state.", "Few compounds of Pa have been made, so a missing competing phase is likelier than usual.", "r²SCAN can choose the wrong magnetic order, or give one to a crystal that really has none."], "caution": "The crystal's structure or ground state is in some doubt; see the notes after the results.", "structure": {"cell": {"a": 5.126, "b": 9.395, "c": 8.942, "beta": 90.94}, "sites": [["Mn", "4a", 0, 0, 0], ["Pt", "4e", 0, 0.3491, 0.25], ["Pa", "4e", 0, 0.6764, 0.25], ["O", "8f", 0.1525, 0.1876, 0.3728], ["O", "8f", 0.1758, 0.1462, 0.8789], ["O", "8f", 0.1839, 0.499, 0.3775]], "relaxed_in": "r²SCAN", "starting_structure": "a calculated one from the Alexandria database"}, "values": {"filled_shells": {"Mn 3d": {"electrons_per_atom": 4.9, "centre_eV": -3.19, "lower_mark_eV": -5.8, "upper_mark_eV": -0.9}, "Pt 5d": {"electrons_per_atom": 7.6, "centre_eV": -4.68, "lower_mark_eV": -7.0, "upper_mark_eV": -1.2}, "Pa 6d": {"electrons_per_atom": 1.5, "centre_eV": -4.81, "lower_mark_eV": -7.0, "upper_mark_eV": -2.0}, "Pa 5f": {"electrons_per_atom": 1.6, "centre_eV": -2.8, "lower_mark_eV": -5.6, "upper_mark_eV": -1.1}, "O 2p": {"electrons_per_atom": 4.7, "centre_eV": -3.76, "lower_mark_eV": -6.6, "upper_mark_eV": -1.4}}, "shares_within_0.3_eV_of_the_valence_band_top_percent": {"O 2p": 44, "Mn 3d": 34, "Pt 5d": 11, "Pa 5f": 4, "Pa 6d": 1, "the rest": 6}, "shares_within_0.3_eV_of_the_conduction_band_bottom_percent": {"Mn 3d": 41, "O 2p": 30, "Pt 5d": 16, "Pa 5f": 4, "Pa 6d": 1, "the rest": 9}, "shares_of_the_highest_filled_state_percent": {"O 2p": 47, "Mn 3d": 31, "Pt 5d": 12, "Pa 5f": 4, "the rest": 6}, "shares_of_the_lowest_empty_state_percent": {"Mn 3d": 42, "O 2p": 25, "Pt 5d": 19, "Pa 5f": 3, "Pa 6d": 1, "the rest": 10}}, "ground_state": {"method": "r²SCAN", "program": "our DFT code", "energy_above_hull_meV_per_atom": 189, "magnetic_order": "antiferromagnetic"}, "notes_on_the_results": {"notes": ["The remaining notes are on the crystal's structure and ground state.", "The crystal's relaxation began in space group P-31c with 18 atoms in the primitive cell, and didn't keep that symmetry.", "Against the structure on which the magnetic orders were first compared, the lowest one's relaxation strains the crystal by up to 3.2% and shifts atoms by up to 0.19 Å.", "The ground state's band edges weren't searched for again with spin–orbit coupling, so its gap with that may be too wide.", "Without a U, the gap in r²SCAN of a compound with moments on an open d shell can be several times too narrow."]}, "run_times": {"this_property": ["Our DFT code, r²SCAN single point with density of states (36 atoms, 72 k-points, 462-point k-mesh for the density of states, spin-polarised): 90 s on 16 vCPUs (AMD EPYC)."]}}